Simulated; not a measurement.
{"molecule": "Nb(NtBu)Br3", "what": "The cross section and rate for the ionisation of tribromo(tert-butylimido)niobium by electrons, with its polarisability, in the gas", "formula": "C4H9Br3NNb", "ligands": {"NtBu": "tert-butylimido"}, "about": "Each species is calculated as one molecule in vacuum, in its lowest form found. Molecules are chosen to fill series, and some have never been made.", "series": ["The ions of M(NtBu)Br3, in the gas", "The ions of Nb(NtBu)X3, in the gas", "The ions of Nb(NtBu)Brₙ, in the gas"], "method": {"structure": "The lowest form found of the neutral, a singlet, from starts that the learned potential OrbMol-v2 proposed. It was relaxed in ωB97X-D3(BJ), in PySCF.", "cross_section": "The binary-encounter-Bethe (BEB) model of Kim and Rudd (Phys. Rev. A 50, 3954), a formula with no fitted constant, on the binding and kinetic energies of Hartree–Fock orbitals from PySCF 2.15.1. Those are in def2-TZVP. The level with the largest share (90%) of the orbital that ωB97X-D3(BJ)'s ion lacks is moved to ωB97M-V's vertical ionisation energy, as is any that lies above that, and the others keep Hartree–Fock's energies, which are often too deep. The rates depend strongly on those levels, so they're rougher than the peak. It's the total over all the ions that a collision gives, but leaves out excitation followed by autoionisation. Orbitals of like energies are listed together. Atoms beyond Ne have that basis uncontracted, and SBKJC core potentials, after Huo and Kim (Chem. Phys. Lett. 319, 576). Ionisation from those cores is left out.", "on_G₀W₀'s_levels": "The same sum, on ωB97X-D3(BJ)'s orbitals in that basis, with their binding energies from PySCF's G₀W₀ (density-fitted, by analytic continuation), and with no level moved. Each estimates a band of the photoelectron spectrum, without spin–orbit coupling, though beyond about 20 eV a real band often breaks up into satellites. Levels that DFT puts deeper than 40 eV only keep DFT's energies, and are marked so. A level's make-up is Löwdin's, in the free atoms' orbitals.", "dipole_and_polarisability": "ωB97M-V without its VV10 term, in PySCF, with all electrons in x2c-TZVPPall and diffuse functions. The polarisability is the electronic part alone, from the dipole in small static fields."}, "checks_against_measurements": ["On 1 measured peak cross section of a transition metal's compound, BEB on Hartree–Fock's levels is off by 0.30 Å² (2.0%), but that is too few to judge. BEB on G₀W₀'s levels is off by 9.7%.", "The rates, and the cross sections away from the peak, aren't checked.", "On 23 measured first photoelectron bands of transition metals' compounds (mostly closed shells), G₀W₀ is off by a mean of 0.25 eV (2.6%) and at most 0.7 eV, which passes the limit of 5% that was set beforehand. Their deeper levels aren't checked.", "On 16 measured polarisabilities (of hydrides, halides, three metallocenes and OsO4), ωB97M-V is off by a mean of 0.31 Å³ (3.6%), which passes the limit of 6% that was set beforehand, as do its trends. It had no case like this one, so this counts as unchecked."], "vertical_ionisation_energy_eV": {"ωB97M-V": 9.72, "PBE0-D3(BJ)": 9.35, "r²SCAN-D4": 9.13, "B2GP-PLYP-D3(BJ)": 9.8}, "Hartree–Fock_orbitals_[binding_eV,kinetic_eV,electrons]": [[10.7, 31.0, 4, "moved to the ionisation energy"], [11.2, 18.4, 2], [12.0, 17.6, 2], [12.0, 19.8, 4], [12.7, 24.5, 4], [13.2, 25.8, 4], [13.5, 19.7, 2], [13.9, 32.2, 4], [14.4, 28.7, 2], [14.4, 38.5, 2], [15.4, 27.0, 4], [17.1, 27.5, 4], [17.6, 33.7, 2], [20.6, 43.2, 2], [25.9, 34.8, 4], [27.3, 47.4, 2], [27.9, 14.5, 6], [32.2, 43.7, 2], [49.0, 45.3, 6], [78.4, 31.0, 2], [306.1, 435.9, 8], [424.4, 602.0, 2]], "BEB_cross_section_Å²": {"10 eV": 0.0789, "12 eV": 0.778, "15 eV": 3.93, "20 eV": 10.5, "30 eV": 19.1, "50 eV": 25.9, "70 eV": 27.1, "100 eV": 26.1, "200 eV": 20.3, "500 eV": 11.8, "1000 eV": 7.09}, "its_peak": {"eV": 70, "Å²": 27.1}, "BEB_rate_coefficient_for_Maxwellian_electrons_m³_per_s": {"kT = 2 eV": {"value": 6e-16, "with_the_methods'_highest_and_lowest_ionisation_energies": [5.9e-16, 7.4e-16]}, "kT = 3 eV": {"value": 5.3e-15, "with_the_methods'_highest_and_lowest_ionisation_energies": [5.2e-15, 6e-15]}, "kT = 5 eV": {"value": 3.6e-14, "with_the_methods'_highest_and_lowest_ionisation_energies": [3.6e-14, 3.9e-14]}, "kT = 10 eV": {"value": 1.9e-13, "with_the_methods'_highest_and_lowest_ionisation_energies": [1.9e-13, 2e-13]}}, "on_G₀W₀'s_levels": {"G₀W₀_levels_[binding_eV,kinetic_eV,electrons,make-up]": [[9.9, 32.4, 4, "56% Br 4p, 28% N 2p"], [10.5, 18.7, 2, "100% Br 4p"], [11.1, 20.6, 4, "86% Br 4p"], [11.2, 18.2, 2, "93% Br 4p"], [11.8, 25.9, 4, "49% Br 4p, 21% Nb 4d"], [12.2, 25.9, 4, "59% Br 4p"], [12.5, 20.5, 2, "80% Br 4p"], [12.8, 32.3, 4, "37% C 2p, 23% H 1s"], [13.2, 38.8, 2, "40% C 2p, 23% H 1s"], [13.6, 29.4, 2, "57% C 2p, 41% H 1s"], [14.4, 27.7, 4, "54% C 2p, 31% H 1s"], [15.7, 28.3, 4, "63% C 2p, 22% H 1s"], [16.0, 34.8, 2, "49% C 2p"], [18.2, 44.2, 2, "26% C 2p, 21% C 2s"], [22.8, 35.7, 4, "47% C 2s, 32% H 1s"], [23.3, 48.5, 2, "30% N 2s, 26% C 2s"], [23.7, 14.5, 6, "91% Br 4s"], [27.2, 43.9, 2, "44% C 2s, 24% N 2s"], [43.5, 45.1, 6, "96% Nb 4p", "DFT's"], [68.7, 31.1, 2, "96% Nb 4s", "DFT's"], [280.2, 435.5, 8, "99% C 1s", "DFT's"], [393.0, 601.3, 2, "100% N 1s", "DFT's"]], "BEB_cross_section_Å²": {"10 eV": 0.0211, "12 eV": 1.2, "15 eV": 5.57, "20 eV": 13.1, "30 eV": 22.7, "50 eV": 29.8, "70 eV": 30.8, "100 eV": 29.3, "200 eV": 22.6, "500 eV": 13.0, "1000 eV": 7.79}, "its_peak": {"eV": 68, "Å²": 30.8}, "BEB_rate_coefficient_for_Maxwellian_electrons_m³_per_s": {"kT = 2 eV": 8.2e-16, "kT = 3 eV": 7e-15, "kT = 5 eV": 4.6e-14, "kT = 10 eV": 2.3e-13}, "agreement": "Its first level, at 9.92 eV, is 2% above ωB97M-V's vertical ionisation energy without its spin–orbit shift. Its peak is 14% above that on Hartree–Fock's levels, and its rate at kT = 3 eV is 32% above theirs."}, "in_ωB97M-V": {"dipole_moment_D": 3.05, "mean_polarisability_Å³": 24.8}, "atoms_in_ωB97X-D3(BJ)_Å": "Nb 0.000 0.000 0.000; C 0.791 3.818 -0.257; C -0.447 3.040 -0.717; C -1.705 3.511 0.024; C -0.630 3.136 -2.236; N -0.239 1.643 -0.386; H 0.670 4.888 -0.484; H 0.939 3.704 0.828; H 1.692 3.449 -0.770; H -2.578 2.915 -0.279; H -1.904 4.569 -0.207; H -1.575 3.407 1.112; H 0.260 2.752 -2.758; H -1.502 2.547 -2.559; H -0.785 4.185 -2.532; Br 0.176 -1.150 -2.137; Br -1.961 -0.656 1.281; Br 2.058 -0.064 1.295", "run_times": ["ωB97X-D3(BJ) relaxations of a neutral species, with its vibrations, and its single points in four functionals and with spin–orbit coupling, and its ions at that structure, its Hartree–Fock orbitals and its dipole in small fields, in PySCF (18 atoms): 1,892 s on 16 vCPUs (AMD EPYC).", "ωB97X-D3(BJ) single points of a neutral and its cation, with the neutral's Hartree–Fock orbitals and G0W0 levels, in PySCF (18 atoms): 389 s on 16 vCPUs (Intel Xeon)."]}